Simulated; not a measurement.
{"step": "(Cp)* → cyclo[CCHCHCHCH]* + H*", "abbreviations": {"Cp": "cyclopentadienyl, C5H5"}, "face": "θ-CuAl₂(101)", "about": "Part of a network of reactions for the thermal atomic layer deposition of CuAl2 on itself. The slab was cut from the crystal at rev-vdW-DF2's lattice (a = 6.044, c = 4.870 Å), and is 6.3 Å thick, with its lowest 42% of atoms held and Al and Cu outermost. In rev-vdW-DF2 its surface energy is 20% above that of the lowest face that was tried, (001), at chemical potentials midway between those of the film's equilibria with its two neighbouring solids. In rev-vdW-DF2's tests of this slab with Cl, CO and an adatom, a finer k-mesh than the energies' moved an energy of adsorption by up to 0.03 eV (2.5%), a wider cell (where the site was the same) by 0.01 eV (1.1%), and more held layers by 0.11 eV (10.4%), where the percentages are of those energies' mean size. By rev-vdW-DF2's static energies this ending would take up more Al even at the film's Al-poor limit, so a lone fragment here binds to a face that would probably be partly covered. The film is taken to be this form of the crystal, though it may grow in another, or be amorphous.", "method": "Plane-wave PAW DFT in our DFT code. rev-vdW-DF2 made the structures and vibrations, from starts that learned potentials proposed, and r²SCAN+rVV10, optB88-vdW and RPBE are single points on those structures. optB88-vdW is close kin to rev-vdW-DF2, so their agreement shows little, and RPBE has no dispersion, so it binds large fragments too weakly. A star marks what is adsorbed. Each fragment is alone in its cell on a clean face, where a film that grows is crowded and rough. Energies are electronic, with no zero-point energy unless they say so. The slab is Al48Cu24, with its lowest 30 atoms held, in a cell of 1.41 nm² by 25 Å, with a dipole correction. Its k-mesh is 2×2 shifted for structures and 3×3 shifted for energies, which are extrapolated from a Gaussian smearing of 0.2 eV. Each energy had a search for lower electronic states. rev-vdW-DF2's also tested for a magnet, and the other methods have spin only where it found one. Wavenumbers are with the slab held still, so by the reduced mass the stretch of a bond to one of its atoms is too low, by up to about half where that atom is much the lighter. Reactants and products are each at their lowest found, and apart, from runs that aren't among those timed here. Atoms count as bonded within 1.22 times the sum of their covalent radii plus 0.1 Å, and hollows of different stacking aren't told apart.", "search": "The learned potential PET-MAD began 18 scans and 40 guesses with the bonds half made, and refined the lowest, which it also tried at 24 other places. Another learned potential climbed from 32 copies of the lowest tops. DFT tried 4 of the lowest paths, and a lower one may exist. Moves between sites and conformers are taken to be faster than the step. One calculator jumped between all these structures, which is the likely cause of any warning on its trajectory's energy.", "known_errors": ["Against 15 barriers of small molecules on Ru, Rh, Ir and NiAl, derived from measurements (three are those of functionals that match molecular beams, one of them RPBE), the mean absolute error was 0.41 eV (46% of the mean size) in rev-vdW-DF2, 0.50 (55%) in r²SCAN+rVV10, 0.35 (39%) in optB88-vdW and 0.16 (18%) in RPBE. On average rev-vdW-DF2 put the 7 from the gas 0.56 eV (77%) too low, the 5 splittings on the surface 0.29 eV (31%) too low and the 3 recombinations 0.28 eV (22%) too high. In rev-vdW-DF2, 29 differences between them of over 0.2 eV (0.87 on average) were 58% off, and 86% had the right sign. So rev-vdW-DF2 missed our pass mark (0.2 eV and 25%, with differences under 50% off and 85% right in sign). RPBE met it. Trends between faces are barely tested. No measured case had a halogen, a precursor or a large ligand, or was on Mo or a silicide.", "A random 162 steps were searched again on PET-MAD alone, about three times as hard and from another seed. In rev-vdW-DF2 its top was over 0.1 eV lower (about 14% of a typical barrier) in 24, and that much higher in 11. Only 10 of the lower ones were converged saddles that lead to the products, and those were at most 0.5 eV lower.", "As a test of the program alone, VASP made r²SCAN+rVV10 single points on the same structures for 1099 steps of smaller fragments without spin. Its barriers differed from our DFT code's by a mean 0.004 eV (0.6% of their mean size), and by at most 0.03."], "outcome": "The top is a saddle that was converged on DFT's forces, with a negative curvature along its mode. DFT relaxations from its two sides gave the structures before and after it. Those could stop at 0.05 eV/Å, so either may be a shelf and no true minimum.", "top_above_the_reactants_eV": {"rev-vdW-DF2": 1.46, "r²SCAN+rVV10": 1.49, "optB88-vdW": 1.5, "RPBE": 1.38, "range": "0.12 eV, 8% of their mean size (0.04 eV without RPBE)"}, "reaction_energy_eV": {"rev-vdW-DF2": 0.3, "r²SCAN+rVV10": 0.29, "optB88-vdW": 0.26, "RPBE": 0.31, "range": "0.05 eV, 17% of their mean size (0.04 eV without RPBE)", "signs": "agree"}, "rates": {"about": "By transition-state theory, at kT/h over the highest in free energy of the top and the two sides, with no tunnelling, diffusion or count of equivalent paths. Where two fragments meet, a constant is per site, and is to be multiplied by both coverages. The adsorbate's atoms vibrate harmonically on a rigid slab, with imaginary modes and those under 50 cm⁻¹ raised to that, which understates the entropy of what is loosely bound.", "°C": [200, 300, 400], "forward": {"rev-vdW-DF2_zero_point_change_to_the_top_eV": -0.18, "rev-vdW-DF2_prefactor_over_the_top_at_300_°C_per_s": "6.3e+12", "log10_rate_constant_per_s": {"rev-vdW-DF2": [-0.9, 1.6, 3.3], "r²SCAN+rVV10": [-1.3, 1.2, 3.0], "optB88-vdW": [-1.4, 1.2, 3.0], "RPBE": [-0.1, 2.2, 3.8], "range": [1.3, 1.0, 0.8], "range_without_RPBE": [0.5, 0.4, 0.3]}}, "backward": {"rev-vdW-DF2_zero_point_change_to_the_top_eV": -0.04, "rev-vdW-DF2_prefactor_over_the_top_at_300_°C_per_s": "2.8e+13", "log10_rate_constant_per_s": {"rev-vdW-DF2": [1.5, 3.7, 5.2], "r²SCAN+rVV10": [1.0, 3.3, 4.8], "optB88-vdW": [0.6, 2.9, 4.6], "RPBE": [2.4, 4.4, 5.8], "range": [1.8, 1.5, 1.2], "range_without_RPBE": [0.9, 0.8, 0.6]}}}, "in_rev-vdW-DF2": {"apart": {"(Cp)*": "C to 1 Al; C to 1 Cu", "cyclo[CCHCHCHCH]*": "C to 1 Al and 1 Cu; C to 1 Al", "H*": "H to 1 Al and 1 Cu"}, "along_the_path": {"before": {"eV_against_the_top_on_the_structures_mesh": -1.27, "parting_C9–H10_Å": 1.09, "bonded": "C to 1 Al (×2)"}, "top": {"eV_against_the_top_on_the_structures_mesh": 0.0, "parting_C9–H10_Å": 1.8, "bonded": "C to 1 Al; C to 1 Al and 1 Cu; H to 1 Cu"}, "after": {"eV_against_the_top_on_the_structures_mesh": -0.4, "parting_C9–H10_Å": 2.72, "bonded": "C to 1 Al; C to 1 Al and 1 Cu; H to 1 Al and 1 Cu"}}, "at_the_top": {"bonds_to_the_slab_Å": {"C1–Al(s)": [2.21], "C9–Cu(s)": [2.02], "C9–Al(s)": [2.07], "H10–Cu(s)": [1.56]}, "own_bonds_Å": {"C1–C3": 1.42, "C3–C5": 1.4, "C5–C7": 1.41, "C1–C9": 1.47, "C7–C9": 1.43}, "bader_charge_e": -1.18, "bader_charges_e": {"C1": -0.34, "C3": -0.05, "C5": -0.04, "C7": -0.07, "C9": -0.62}, "work_function_eV": {"clean": 4.6, "with_it": 4.6}, "d_band_centre_of_the_bonded_atoms_when_clean_eV": -3.3, "largest_move_of_a_slab_atom_Å": 0.25, "wavenumbers_cm-1": "1024i 49 72 121 186 194 323 466 579 596 715 726 814 818 824 881 986 1031 1049 1103 1168 1273 1303 1407 1423 1614 3063 3095 3116 3132", "structure_Å": "C1 0.00 0.00 1.93; H2 0.95 0.46 1.65; C3 -0.80 0.36 3.04; H4 -0.69 1.26 3.63; C5 -1.78 -0.63 3.22; H6 -2.57 -0.62 3.97; C7 -1.62 -1.62 2.23; H8 -2.26 -2.49 2.09; C9 -0.50 -1.29 1.41; H10 0.70 -2.60 1.13; Al(s) -1.20 0.12 0.07; Cu(s) 0.14 -2.21 -0.27"}}, "run_times": ["a search for a fragment's poses with the learned potential PET-MAD (82 atoms): 414 s on 16 vCPUs (AMD EPYC).", "a search for a step's saddles with the learned potential PET-MAD (82 atoms): 498 s on 16 vCPUs (AMD EPYC).", "rev-vdW-DF2 search for a saddle and its ends in our DFT code, with the learned potential PET-MAD choosing the steps, 2 runs (82 atoms): 1,037 to 1,206 s each on 16 vCPUs (Intel Xeon).", "rev-vdW-DF2 relaxation of a slab in our DFT code (72 atoms): 53 s on 16 vCPUs (Intel Xeon).", "rev-vdW-DF2 single point on a slab in our DFT code, with a search for lower electronic states, 3 runs (72 to 82 atoms): 18 to 332 s each on 16 vCPUs (AMD EPYC, Intel Xeon).", "r²SCAN+rVV10 single point on a slab in our DFT code, with a search for lower electronic states, 2 runs (72 to 82 atoms): 134 to 322 s each on 16 vCPUs (AMD EPYC, Intel Xeon).", "optB88-vdW single point on a slab in our DFT code, with a search for lower electronic states, 2 runs (72 to 82 atoms): 32 to 65 s each on 16 vCPUs (Intel Xeon).", "RPBE single point on a slab in our DFT code, with a search for lower electronic states, 2 runs (72 to 82 atoms): 27 to 31 s each on 16 vCPUs (AMD EPYC).", "searches for saddles and their ends with a learned potential, and not DFT (82 atoms): 11 s on one shared H100.", "rev-vdW-DF2 force constants of an adsorbate by finite differences in our DFT code, 2 runs (82 atoms): 363 to 715 s each on 16 vCPUs (AMD EPYC, Intel Xeon)."]}